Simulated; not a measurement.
{"formula": "NaMgRhH6", "space_group": "F-43m", "property": "spin–orbit splittings at the band edges", "method": {"name": "r²SCAN with spin–orbit coupling", "program": "dft", "known_error": "In our tests on 11 semiconductors with no atom heavier than tellurium, r²SCAN's split-off energies were typically 5% under the measured ones (in Carrier and Wei, arXiv:cond-mat/0403409), while its gaps are usually too narrow, and its spin splittings have had only one test against measurement (Sakano et al., arXiv:1205.3005)."}, "notes": ["The bands, and so the gap, were made self-consistent with spin–orbit coupling, with no atom moved.", "Coordinates of k are in the reciprocal axes of the conventional cell.", "The remaining notes are on the crystal's structure and ground state.", "The gap in r²SCAN is typically 20 to 30% too narrow, by our tests."], "structure": {"cell": {"a": 6.796}, "sites": [["Na", "4a", 0, 0, 0], ["Mg", "4b", 0.5, 0.5, 0.5], ["Rh", "4c", 0.25, 0.25, 0.25], ["H", "24g", 0.0086, 0.25, 0.25]], "relaxed_in": "r²SCAN", "starting_structure": "a calculated one, made by putting other elements into a structure from the Materials Project or the Crystallography Open Database and relaxing it with the learned potential PET-OMat"}, "values": {"r²SCAN_gap_without_the_coupling_eV": 3.33, "r²SCAN_gap_with_the_coupling_eV": 3.33, "valence_top_at": "near k = (0.42, 0.42, 0)", "conduction_bottom_at": "X", "valence_spin_splitting_meV": 4, "conduction_spin_splitting_meV": 0, "conduction_spin_splitting_coefficient_α_eV_Å": "under 0.05"}, "ground_state": {"method": "r²SCAN", "program": "dft", "energy_above_hull_meV_per_atom": 0, "magnetic_order": "none"}, "notes_on_the_results": {"notes": ["Without the coupling, neither edge is a threefold level that lies clear of the other bands, so no split-off energy is given.", "Spins at the valence edge: the band's two branches lie 4.4 meV apart. The edge is a valley away from the k-points at which time reversal makes them meet, so it has no linear coefficient.", "Spins at the conduction edge: the band's two branches lie within 1 meV of each other. Near X they have no splitting that is linear in k, or one with a coefficient under 0.05 eV Å. The fit gives about 0.014, which is too small to be resolved here."]}, "run_times": {"this_property": ["r²SCAN+SOC single point with band energies (9 atoms, 5×5×5 k-mesh, with a search for the band edges over many further k-points): 5 s on 16 vCPUs (Intel Xeon)."]}}